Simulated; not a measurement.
{"formula": "Ra2Fe2OSe2F2", "space_group": "I4/mmm", "property": "magnetic ground state among collinear orders", "method": {"name": "r²SCAN", "program": "dft", "known_error": "On insulators without a U in our tests, it told rightly whether a magnet has a net moment or is an antiferromagnet in 124 of 135, missed measured ordered moments by 0.4 μB on average, and gave an order to 9 of 22 that really have none."}, "notes": ["The moments are spins alone, and a site's is that within a sphere whose radius is about 0.4 of its atom's shortest bond.", "The values with spin–orbit coupling rest on a further run, with no atom moved and the spins started along c. All the others leave it out.", "Nearly all the compounds of Ra from which the hull is built are copies of like elements' compounds, so a missing competing phase is likelier than usual.", "r²SCAN puts the magnetic metals Cr, Fe and Co too low in energy beside many of their compounds, so this crystal's energy above the hull may be too high."], "caution": "Some of these results are doubtful; see the notes after them.", "values": {"magnetic_order": "antiferromagnetic", "kind_of_order_is_decided_in_this_method": true, "net_moment_μB_per_formula_unit": 0.0, "site_moments_μB": {"Fe": [3.3, -3.3], "Se": [0.11, -0.11, 0.0]}, "with_spin_orbit": {"sizes_of_spin_moments_μB": {"Fe": 3.3}}, "without_it_on_the_same_k_points": {"sizes_of_spin_moments_μB": {"Fe": 3.3}}, "list_of_orders": [{"order": "the ground state's order (spins opposed in half of the Fe–Fe pairs at 2.98 Å, half at 4.22 Å and half at 10.20 Å)", "energy_meV_per_magnetic_atom": -51}, {"order": "spins opposed in half of the Fe–Fe pairs at 2.98 Å, all at 4.22 Å and none at 10.20 Å", "energy_meV_per_magnetic_atom": -35}, {"order": "spins opposed in half of the Fe–Fe pairs at 2.98 Å, all at 4.22 Å and all at 10.20 Å", "energy_meV_per_magnetic_atom": -35}, {"order": "spins opposed in all of the Fe–Fe pairs at 2.98 Å, none at 4.22 Å and none at 10.20 Å", "energy_meV_per_magnetic_atom": -3.2}, {"order": "parallel spins", "energy_meV_per_magnetic_atom": 0}]}, "structure": {"cell": {"a": 4.219, "c": 20.396}, "sites": [["Ra", "4e", 0, 0, 0.1675], ["Fe", "4c", 0, 0.5, 0], ["O", "2a", 0, 0, 0], ["Se", "4e", 0, 0, 0.4153], ["F", "4d", 0, 0.5, 0.25]], "relaxed_in": "r²SCAN", "starting_structure": "a guess, made by putting other elements into another crystal's structure, with its cell estimated from like compounds, by learned potentials and a fit to DFT's volumes"}, "ground_state": {"method": "r²SCAN", "program": "dft", "energy_above_hull_meV_per_atom": 56}, "notes_on_the_results": {"notes": ["By their coarse meshes of k-points, the list's energies can be several meV off.", "Spins are opposed in half of the Fe–Fe pairs at 2.98 Å and in half at 4.22 Å. The pairs that O bridges at over 140° are Fe–O–Fe at 4.22 Å (180°), all opposed.", "This is the lowest state found from nine collinear starts. The list's distances and energies, per Fe, are from rougher runs with fewer k-points, on the structure relaxed from parallel spins. With the full k-points, and relaxed only where that promised a gain, this state lies 51 meV per Fe below parallel spins. Relaxing this order promised next to no gain, so its structure is the one to which the parallel start relaxed. The list leaves out further states, from −17.8 up. In the list, the state at 0 is a metal.", "Without a U, the gap in r²SCAN of a compound with moments on an open d shell can be several times too narrow."]}}